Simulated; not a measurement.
{"formula": "La2CoAgC", "space_group": "P4/mmm", "property": "magnetic moments under pressure", "method": {"name": "r²SCAN, from cells of slightly less and more volume with the shape and atoms relaxed, at 0 K", "program": "dft", "known_error": "In our tests of r²SCAN on three strongly magnetic metals, the net moment's fall with pressure was within 12% of the measured one in two of them, but three times too small in YFe₂, and in 29 crystals whose d ln m/d ln V was 1 or more, another meta-GGA found no magnetic order in half, and typically differed by a factor of two in the rest."}, "notes": ["The remaining notes are on the crystal's structure and ground state.", "r²SCAN can give a metal moments that are too large, or that the real one lacks, and can choose the wrong order."], "structure": {"cell": {"a": 5.405, "c": 3.654}, "sites": [["La", "2e", 0, 0.5, 0.5], ["Co", "1a", 0, 0, 0], ["Ag", "1c", 0.5, 0.5, 0], ["C", "1b", 0, 0, 0.5]], "relaxed_in": "r²SCAN", "starting_structure": "a calculated one from the Open Quantum Materials Database"}, "values": {"log_moment_slope_with_log_volume": 2.98, "hydrostatic_bulk_modulus_GPa": 83.0}, "ground_state": {"method": "r²SCAN", "program": "dft", "energy_above_hull_meV_per_atom": 0, "magnetic_order": "antiferromagnetic"}, "notes_on_the_results": {"notes": ["With 2% less and more volume (steps of 0.02 in ln V), and the shape and atoms relaxed, in the same magnetic order, the pressure changes by +1.73 and −1.59 GPa, which is a bulk modulus of 83.0 GPa. Each 1% of volume changes a by 0.37% and c by 0.26%.", "The integral of the spin density's size, which is 0.31 μB per atom, changes by −6.04% when squeezed and by +5.87% when stretched, so d ln m/d ln V is 2.98."]}, "run_times": {"this_property": ["r²SCAN relaxation in a fixed cell, 5 runs (10 atoms, 400 k-points, spin-polarised, 1 step): 14 to 20 s each on 16 vCPUs, summing to 86 s."]}}